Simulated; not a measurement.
{"formula": "CaIr2Si2", "space_group": "I4/mmm", "property": "surface energy and work function", "of": {"face": "(1 0 3)", "termination": "Ir, with Si at 0.33 Å beneath it as cut"}, "method": {"name": "r²SCAN on a slab", "program": "dft", "known_error": "In our r²SCAN tests, work functions were 0.2 eV too low on average and up to 0.7 (37 faces of 16 crystals), and five elements' mean surface energies within 21% of measurement; compounds' are untested."}, "notes": ["The surface stress is rough: in our test on one face of a metal, it went from 0.8 to 1.9 N/m with the mesh and the thickness.", "The slab is bare and stoichiometric. A learned potential (PET-OMat) chose its cut and starting positions, from which r²SCAN relaxed it. A reconstruction may have been missed, and no other thickness was tried.", "The values leave out spin–orbit coupling."], "values": {"surface_energy_J_per_m2": 1.62, "work_function_eV": 4.12, "tensile_surface_stress_averaged_over_directions_N_per_m": -0.3, "outer_atoms_move_out_from_slab_middle_A": {"Ir": -0.25}}, "structure": {"cell": {"a": 4.087, "c": 9.98}, "sites": [["Ca", "2a", 0, 0, 0], ["Ir", "4d", 0, 0.5, 0.25], ["Si", "4e", 0, 0, 0.3738]], "relaxed_in": "r²SCAN", "starting_structure": "a calculated one from the Open Quantum Materials Database", "slab": {"atoms": 30, "thickness_A": 15.5, "surface_cell": {"a": 4.09, "b": 8.16, "gamma": 104.5}}}, "ground_state": {"method": "r²SCAN", "program": "dft", "energy_above_hull_meV_per_atom": 0, "magnetic_order": "none"}, "notes_on_the_results": {"notes": ["The cut breaks 18.6 Ca–Ir (3.22 Å), 12.4 Ca–Si (3.15 Å), 6.2 Ir–Ir (2.89 Å), 6.2 Ir–Si (2.39 Å) and 3.1 Si–Si (2.52 Å) bonds per nm², for the two new faces together."]}, "run_times": {"this_property": ["The learned potential PET-OMat, first guess at the structure, which DFT may not use (5 atoms): 7 s on 4 vCPUs (AMD EPYC).", "The learned potential PET-OMat, screening and relaxations of candidate slabs, 3 runs (at most 112 atoms): from 26 s (1 face) to 2.1 min (13 faces) on 16 vCPUs, summing to 3.1 min.", "r²SCAN relaxation in a fixed cell, 5 runs (cell with vacuum): from 26 s (15 atoms, 81 k-points, 5 steps) to 2.0 min (40 atoms, 35 k-points, 4 steps) on 16 vCPUs, summing to 5.3 min.", "r²SCAN single point, 4 runs: from 60 s to 1.8 min (both of those: 5 atoms, 2,548 k-points) on 4 vCPUs (Intel Xeon), summing to 5.9 min.", "r²SCAN single point, 6 runs: from 43 s (10 atoms, 1,300 k-points) to 2.6 min (40 atoms, 70 k-points, cell with vacuum) on 16 vCPUs (Intel Xeon), summing to 8.2 min.", "Together these used 4.8 vCPU-hours.", "These runs were for 5 cuts of its faces together."]}}